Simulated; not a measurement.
{"formula": "CoMn4O8", "space_group": "R-3m", "property": "magnetic ground state among collinear orders", "method": {"name": "r²SCAN+U (U = 2.3 eV on Co and 1.7 eV on Mn)", "program": "dft", "known_error": "On oxides and halides with a U in our tests, it told rightly whether a magnet has a net moment or is an antiferromagnet in 158 of 184, missed measured ordered moments by 0.3 μB on average, and gave an order to 10 of 11 that really have none. Its competing phases and elements may have used any of our builds. Put on one zero, their energies agreed within 0.13 meV per atom in nine of ten, but about one magnetic run in fifty ended in another state."}, "notes": ["The moments are spins alone, and a site's is that within a sphere whose radius is about 0.4 of its atom's shortest bond.", "A label such as Mn1 counts that element's sites, in the structure's order.", "In our tests on oxides, the gap in r²SCAN with a U missed measured ones by 0.5 eV on average, and was about as often too wide as too narrow."], "caution": "Some of these results are doubtful; see the notes after them.", "values": {"magnetic_order": "ferrimagnetic", "kind_of_order_is_decided_in_this_method": true, "net_moment_μB_per_formula_unit": 11.0, "magnetisation_T": 0.85, "site_moments_μB": {"Co": -2.57, "Mn1": 4.28, "Mn2": 2.72, "O1": -0.07, "O2": -0.04}, "list_of_orders": [{"order": "the ground state's order (spins opposed in all of the Co–Mn2 pairs at 2.90 Å, none of the Mn1–Mn2 pairs at 3.10 Å and all of the Co–Mn1 pairs at 4.25 Å)", "energy_meV_per_magnetic_atom": -27}, {"order": "spins opposed in none of the Co–Mn2 pairs at 2.90 Å, all of the Mn1–Mn2 pairs at 3.10 Å and all of the Co–Mn1 pairs at 4.25 Å", "energy_meV_per_magnetic_atom": -26}, {"order": "spins opposed in all of the Co–Mn2 pairs at 2.90 Å, half of the Mn1–Mn2 pairs at 3.10 Å and half of the Co–Mn1 pairs at 4.25 Å", "energy_meV_per_magnetic_atom": -18.9}, {"order": "parallel spins", "energy_meV_per_magnetic_atom": 0}]}, "structure": {"cell": {"a": 5.802, "c": 15.534}, "sites": [["Co", "3a", 0, 0, 0], ["Mn", "3b", 0, 0, 0.5], ["Mn", "9e", 0.5, 0, 0], ["O", "6c", 0, 0, 0.2708], ["O", "18h", 0.1535, 0.8465, 0.6013]], "relaxed_in": "r²SCAN+U (U = 2.3 eV on Co and 1.7 eV on Mn)", "starting_structure": "a calculated one from the Alexandria database"}, "ground_state": {"method": "r²SCAN+U", "program": "dft", "energy_above_hull_meV_per_atom": 66}, "notes_on_the_results": {"notes": ["By their coarse meshes of k-points, the list's energies can be several meV off.", "Spins are opposed in all of the Co–Mn2 pairs at 2.90 Å and in none of the Mn2–Mn2 pairs at 2.90 Å. The pairs that O bridges at over 140° are Co–O–Mn at 4.23 Å (164°), all opposed.", "This is the lowest state found from 11 collinear starts. The list's distances and energies, per Co or Mn atom, are from rougher runs with fewer k-points, on the structure relaxed from parallel spins. With the two compared states relaxed and with the full k-points, this state lies 28 meV per Co or Mn atom below parallel spins. The list leaves out further states, from −14.1 up.", "The electrons with a U may settle in several states, and this is the lowest that a search found in this cell."]}}